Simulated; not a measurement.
{"formula": "Mg2CdS3", "space_group": "Fdd2", "property": "elastic stiffness", "method": {"name": "r²SCAN, from the stresses under strains of about 1% with the atoms relaxed, at 0 K", "program": "dft", "known_error": "In our tests of r²SCAN on semiconductors and insulators without moments, the bulk modulus was typically 6% from the measured one (167 crystals), and the shear modulus 4%, mostly too high (57)."}, "notes": ["The constants are the independent ones, in Voigt's notation, with x along a and y in the plane of a and b.", "The first three moduli are a polycrystal's, as Hill's means of Reuss's and Voigt's bounds, and they give the sound speeds and the Debye temperature. The hydrostatic bulk modulus is a single crystal's, in the limit of zero pressure. The minimum conductivity is Cahill's estimate of what vibrations alone would carry in the same solid fully disordered, at high temperature, and isn't the crystal's.", "An elastically stable crystal can still have unstable vibrations.", "The remaining notes are on the crystal's structure and ground state.", "The gap in r²SCAN is typically 20 to 30% too narrow, by our tests."], "values": {"bulk_modulus_GPa": 59.8, "shear_modulus_GPa": 19.7, "young_modulus_GPa": 53.4, "poisson_ratio": 0.35, "elastically_stable": true, "elastic_constants_GPa": {"C11": 92.9, "C12": 33.7, "C13": 52.6, "C22": 93.1, "C23": 52.6, "C33": 74.4, "C44": 29.5, "C55": 29.6, "C66": 10.7}, "density_g_per_cm3": 3.03, "hydrostatic_bulk_modulus_GPa": 59.8, "bulk_modulus_bounds_GPa": [59.8, 59.8], "shear_modulus_bounds_GPa": [17.4, 22.1], "universal_anisotropy_index": 1.3, "bulk_over_shear_modulus": 3.03, "young_moduli_along_x_y_z_GPa": [55.5, 55.7, 30.7], "linear_compressibilities_along_x_y_z_per_TPa": [5.61, 5.59, 5.52], "longitudinal_sound_speed_km_per_s": 5.33, "transverse_sound_speed_km_per_s": 2.55, "mean_sound_speed_km_per_s": 2.87, "debye_temperature_K": 298, "minimum_lattice_thermal_conductivity_W_per_m_K": 0.71}, "structure": {"cell": {"a": 8.102, "b": 24.308, "c": 11.464}, "sites": [["Mg", "8a", 0, 0, 0], ["Mg", "8a", 0, 0, 0.4994], ["Mg", "16b", 0.0008, 0.166, 0.4989], ["Cd", "16b", 0.0007, 0.3319, 0.4992], ["S", "16b", 0.0003, 0.2464, 0.3703], ["S", "16b", 0.0077, 0.0814, 0.8751], ["S", "16b", 0.0073, 0.4171, 0.8775]], "relaxed_in": "r²SCAN", "starting_structure": "a calculated one from the Alexandria database"}, "ground_state": {"method": "r²SCAN", "program": "dft", "energy_above_hull_meV_per_atom": 21, "magnetic_order": "none"}, "run_times": {"this_property": ["r²SCAN relaxation in a fixed cell for the elastic constants, 7 runs (24 atoms, 32 k-points): from 20 s (2 steps) to 41 s (4 steps) on 16 vCPUs (AMD EPYC), summing to 3.8 min."]}}